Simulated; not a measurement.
{"formula": "Ba3Te2O9", "space_group": "R-3c", "property": "electric field gradients and quadrupole couplings", "method": {"name": "r²SCAN", "program": "dft", "known_error": "In our tests on 74 crystals, 83 quadrupole couplings of various elements lay typically 10% from the measured ones, and within 25% four times in five, though small ones can be far off."}, "notes": ["The gradients are for atoms at rest. Vzz is the tensor's principal value of largest size. A coupling is the size of eQVzz/h, for the isotope's tabulated quadrupole moment Q (Stone, IAEA, INDC(NDS)-0833, 2021). A site's number counts its element's sites in the structure's order.", "Spin–orbit coupling is left out, which can move the gradients at and beside Te. In our tests it moved some heavy elements' by next to nothing, and Bi's in Bi₂Se₃ by over half.", "The remaining notes are on the crystal's structure and ground state.", "The gap in r²SCAN is typically 20 to 30% too narrow, by our tests."], "values": {"sites": {"Ba": {"Vzz_1e21_V_per_m2": 3.78, "asymmetry": 0.62, "isotope": "137Ba", "quadrupole_coupling_size_MHz": 21.6, "highest_NQR_line_MHz": 11.4}, "Te": {"Vzz_1e21_V_per_m2": 11.3, "asymmetry": 0.0}, "O1": {"Vzz_1e21_V_per_m2": -9.88, "asymmetry": 0.56, "Vzz_axis": "at right angles to c", "isotope": "17O", "quadrupole_coupling_size_MHz": 6.12, "highest_NQR_line_MHz": 1.74}, "O2": {"Vzz_1e21_V_per_m2": 13.0, "asymmetry": 0.17, "Vzz_axis": "towards a neighbouring Te", "isotope": "17O", "quadrupole_coupling_size_MHz": 8.06, "highest_NQR_line_MHz": 2.41}}}, "structure": {"cell": {"a": 10.184, "c": 14.294}, "sites": [["Ba", "18e", 0.3389, 0, 0.25], ["Te", "12c", 0, 0, 0.1489], ["O", "18e", 0.8571, 0, 0.25], ["O", "36f", 0.0024, 0.1664, 0.4072]], "relaxed_in": "r²SCAN", "starting_structure": "a calculated one from the Alexandria database"}, "ground_state": {"method": "r²SCAN", "program": "dft", "energy_above_hull_meV_per_atom": 7, "magnetic_order": "none"}, "notes_on_the_results": {"notes": ["By Löwdin's projections, O1's p orbital along the axis of Vzz holds 1.83 electrons, and the two across it 1.59 each on average; O2's p orbital along the axis of Vzz holds 1.45 electrons, and the two across it 1.78 each on average. These counts move charge from anions to cations, so they compare only between sites with like neighbours, and to about 0.03 electron. In our tests such counts followed large changes of a gradient, but not always those of about 10%.", "The remaining notes are on the crystal's structure and ground state.", "The crystal lies 7 meV per atom above another structure of this formula, a measured one (COD 1524605) in space group P6_3/mmc."]}, "run_times": {"this_property": ["r²SCAN single point with electric field gradients (28 atoms, 108 k-points): 10 s on 16 vCPUs (AMD EPYC).", "r²SCAN single point (28 atoms, 108 k-points): 10 s on 16 vCPUs (AMD EPYC).", "Together these used 5.3 vCPU-minutes."]}}